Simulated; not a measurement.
{"formula": "Ba4Sr2La2Co4O15", "space_group": "Cc", "property": "band gap", "method": {"name": "HSE06, without phonons or spin–orbit coupling", "program": "dft", "known_error": "In our tests on 44 magnetic insulators of 3d metals, HSE06 missed the measured gap, mostly an edge of absorption, by 0.7 eV on average, and was usually too wide."}, "notes": ["The least direct gap is taken within one spin.", "Excitations within a partly filled d shell can absorb light far below this gap.", "Coordinates of k are in the reciprocal axes of the conventional cell.", "The remaining notes are on the crystal's structure and ground state.", "r²SCAN+U can choose the wrong magnetic order, or give one to a crystal that really has none."], "caution": "The crystal's structure or ground state is in some doubt; see the notes after the results.", "values": {"band_gap_eV": 3.09, "gap_type": "indirect", "valence_top_at": "Γ", "conduction_bottom_at": "zone-boundary point k = (0, 1, 0)", "least_direct_gap_eV": 3.13, "least_direct_gap_at": "Γ", "sizes_of_the_largest_moments_within_atomic_spheres_μB": {"Co": 2.93, "O": 0.25}}, "structure": {"cell": {"a": 11.759, "b": 20.422, "c": 6.896, "beta": 90.67}, "sites": [["Ba", "4a", 0, 0.0859, 0], ["Ba", "4a", 0.0182, 0.4128, 0.4916], ["Ba", "4a", 0.2629, 0.1745, 0.4997], ["Ba", "4a", 0.2626, 0.3331, 0.1824], ["Sr", "4a", 0.2603, -0.0001, 0.6765], ["Sr", "4a", 0.4747, 0.2616, 0.8384], ["La", "4a", 0.0457, 0.2619, 0.8391], ["La", "4a", 0.2599, 0.4769, 0.8329], ["Co", "4a", 0.0203, 0.4124, 0.0002], ["Co", "4a", 0.2607, 0.1739, 0.0061], ["Co", "4a", 0.262, 0.3326, 0.6434], ["Co", "4a", 0.5001, 0.411, 0.0028], ["O", "4a", 0.0349, 0.1623, 0.6427], ["O", "4a", 0.1182, 0.0418, 0.4122], ["O", "4a", 0.1205, 0.4705, 0.1314], ["O", "4a", 0.1327, 0.3773, 0.83], ["O", "4a", 0.1328, 0.1949, 0.1389], ["O", "4a", 0.1423, 0.2934, 0.5098], ["O", "4a", 0.2593, 0.2479, 0.8343], ["O", "4a", 0.2637, 0.4163, 0.4962], ["O", "4a", 0.2715, 0.0911, 0.9128], ["O", "4a", 0.3831, 0.376, 0.8318], ["O", "4a", 0.3865, 0.2927, 0.4949], ["O", "4a", 0.3958, 0.1944, 0.1467], ["O", "4a", 0.3952, 0.0436, 0.4198], ["O", "4a", 0.3987, 0.4678, 0.1346], ["O", "4a", 0.4937, 0.1634, 0.6325]], "relaxed_in": "r²SCAN+U (U = 2.3 eV on Co)", "starting_structure": "a calculated one from the Materials Project"}, "ground_state": {"method": "r²SCAN+U", "program": "dft", "energy_above_hull_meV_per_atom": 0, "band_gap_eV": 1.8, "magnetic_order": "ferrimagnetic", "kind_of_order_is_decided_in_this_method": false}, "notes_on_the_results": {"notes": ["Both edges belong to the minority spin.", "The remaining notes are on the crystal's structure and ground state.", "The magnetic order is undecided, since the lowest states are too close to rank with confidence."]}, "run_times": {"this_property": ["HSE06 single point with band energies (54 atoms, 9 k-points, bands at 6 k-points, spin-polarised): 3.4 min on 32 vCPUs (AMD EPYC)."]}}